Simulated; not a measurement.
{"subject": "Diffusion of one Mo adatom on Ru(0001) with Ir in a quarter of its top layer", "series": ["Adatoms on Ru(0001) with Ir in a quarter of its top layer, in which the adatom changes", "Mo adatoms on Ru(0001), with a solute in a quarter of its top layer, in which the solute changes"], "substrate": "The cell has Ir₄Ru₆₀ and one adatom, in 10.79 × 10.79 Å at 60°, and is 21.9 Å high. It was cut from the hcp crystal (a = 2.697 Å in r²SCAN+rVV10, and r²SCAN+rVV10's c/a of 1.577), with close-packed rows along x, and its lowest 32 atoms are held. The added element's arrangement is a chosen model, p(2×2), and wasn't compared with others, such as mixed, clustered or misfitted ones. The clean slab was relaxed in each semilocal method, also from one random shake, which found nothing lower by over 0.02 eV. No other reconstruction was tried, whatever the real face does.", "method": {"r²SCAN+rVV10": "Plane-wave PAW in the DFT code, with a cutoff of 570 eV (the middle of a smooth one), 3 × 3 k-points centred on Γ, Gaussian smearing of 0.15 eV extrapolated to zero, and a dipole correction. Sites and saddles were run without spin, unless a test of each found a lower magnetic state. Each site and saddle is converged to 0.03 eV/Å on DFT's own forces, and each saddle's DFT curvature along its path is negative or nearly zero, unless a doubt says otherwise. Forces had an SCF tolerance of 1e-6 eV an atom, which is looser than the default. Each energy had the default, and the program's search for lower electronic states.", "PBEsol": "Converged in the same way at its own lattice constant (-0.2%), with a cutoff of 420 eV. Its points began at r²SCAN+rVV10's, and it had no search of its own for other sites or paths.", "RPBE": "Converged in the same way at its own lattice constant (+1.4%), with a cutoff of 420 eV. Its points began at r²SCAN+rVV10's, and it had no search of its own for other sites or paths.", "search": "The learned potential PET-MAD-S v1.6.0 and then PET-OMAD-S v1.0.0, corrected to this case's 20 r²SCAN+rVV10 points, proposed the structures. From 9 unlike places it found 4 sites and traced 6 paths between sites, and 5 exchanges with one surface atom, of which DFT followed the lowest if it came within about 0.6 eV of the hops. Every energy here is DFT's, but which sites a saddle joins, and the stability of each point in other directions, rest on that corrected potential. An exchange that DFT didn't follow can still end far below the adatom's lowest site.", "left_out": "The energies have no zero-point or thermal part, and no spin–orbit coupling. The cell is neutral, and the surface has no defects but those named."}, "known_errors": ["No measurement on a strained, capped, alloyed or partly covered metal was compared. Against 87 measured barriers on flat faces, mostly of metals, r²SCAN+rVV10's median error is 26% (0.08 eV), more often too high than too low, which misses our mark of 20%. Between cases that share an adatom or a substrate and differ by over 0.1 eV, it has the right order in 169 of 186 pairs, with a mean error of 47% of the mean difference. The measurements have errors too, and those of different laboratories sometimes differ severalfold. On the 67 that all three have, the median errors are 25% in r²SCAN+rVV10, 26% in PBEsol and 19% in RPBE.", "Against 26 measured adsorption energies of metal atoms, nearly all on metals, r²SCAN+rVV10's median error is 26% (0.53 eV; always guessing the measured median gives 15%), and it binds too strongly in 21. That misses our mark of 10%.", "A harder search from other starts, begun on another potential, was made for 24 random cases of this sort. It changed none of 31 barriers by over 0.03 eV, and 2 more had a value in only one of the searches. Rearranged structures are only met by chance, and it met one over 0.1 eV below the usual search's lowest in 1 of those cases. In one its lowest site was 1.6 eV (20%) higher.", "In 15 random cases on flat metals, two more layers with a finer k-mesh and more vacuum changed barriers by a mean of 0.01 eV (2% of their mean size) and at most 0.03 eV, and adsorption energies by a mean of 0.04 eV (1% or less of their mean size) and at most 0.14 eV. In 1 case the larger cell gave no barrier. In one more the two cells' lowest sites were unlike structures, 2.8 eV apart.", "In 11 random cases on flat metals, a wider cell changed barriers by a mean of 0.01 eV (3% of their mean size) and at most 0.07 eV, and adsorption energies by a mean of 0.04 eV (1% of their mean size) and at most 0.11 eV. In one more the two cells' lowest sites were unlike structures, 1.1 eV apart."], "meanings": "An adsorption energy is from the clean slab and the free atom, and is negative where the atom binds. A barrier for hopping is the highest saddle on the lowest route that was found from the adatom's lowest site to a copy of it, less that site's energy. A structure counts as rearranged, and not as a site, if an atom of the slab has left its place, or if the adatom lies over 2 Å below where it would touch the slab from above (by covalent radii).", "doubts": ["Some of these results are doubtful; see the notes after them."], "energies_eV": {"barrier for hopping, in the easiest direction": {"r²SCAN+rVV10": 0.669, "PBEsol": 0.655, "RPBE": 0.614}, "adsorption energy": {"r²SCAN+rVV10": -4.964, "PBEsol": -6.004, "RPBE": -4.717}}, "agreement_between_methods": ["The barrier for hopping spans 0.055 eV among these 3 methods, or 9% of their mean size.", "The adsorption energy spans 1.287 eV among these 3 methods, or 25% of their mean size.", "They agree on the sign of each energy that more than one of them gives."], "rates_per_second": {"about": "At 25, 100, 250 and 400 °C, for crossing one copy of that saddle from the site that its barrier counts from, by transition-state theory with no tunnelling or recrossing. Every method takes r²SCAN+rVV10's prefactors, which treat the adatom alone, on a held slab, as a quantum harmonic oscillator. The prefactors haven't been checked against measurements, and an error of 0.1 eV in a barrier changes a rate 49-fold at 25 °C and 5.6-fold at 400 °C.", "hopping, in the easiest direction": {"prefactor": "3.1e12, 3.1e12, 3.0e12, 3.0e12 (from vibrations of 3.6, 3.8 and 7.7 THz at the site, and 4.7 and 7.6 THz across the saddle)", "r²SCAN+rVV10": "1.5e1, 2.8e3, 1.1e6, 3.0e7", "PBEsol": "2.6e1, 4.3e3, 1.5e6, 3.8e7", "RPBE": "1.3e2, 1.6e4, 3.7e6, 7.7e7", "fastest_over_slowest": "8.5, 5.5, 3.4, 2.6"}}, "routes_in_r²SCAN+rVV10": {"barrier for hopping, in the easiest direction": "Routes of this height span the whole plane. On the corrected potential one of them has 4 moves, of 1.7, 1.4, 1.4 and 1.7 Å, and advances by (5.4, 0.0) Å."}, "sites_and_saddles_in_r²SCAN+rVV10": {"lowest site": {"place": "an hcp hollow (above an atom of the second layer)", "nearest_neighbours_A": "2 Ru at 2.30, 1 Ir at 2.41", "height_over_the_clean_slab's_outermost_atom_A": 1.73, "most_displaced_atom_of_the_slab": "Ru, by 0.15 Å", "adatom's_Bader_charge_e": 0.6, "adatom's_Hirshfeld_moment_muB": 0.0, "change_in_the_work_function_eV": -0.78, "atoms_around_the_adatom_A": "Mo 0.00 0.00 0.00; Ru 1.44 -0.73 -1.64; Ru -1.44 -0.73 -1.64; Ir 0.00 1.76 -1.64; Ru 0.00 -3.02 -1.74; Ru 2.71 1.66 -1.75; Ru -2.71 1.66 -1.75; Ru 0.00 0.10 -3.84"}, "saddle of the hop": {"energy_over_the_lowest_site_eV": 0.669, "place": "0.2 Å from a bridge", "nearest_neighbours_A": "1 Ru at 2.21, 1 Ir at 2.34", "height_over_the_clean_slab's_outermost_atom_A": 1.76, "most_displaced_atom_of_the_slab": "Ru, by 0.17 Å", "adatom's_Bader_charge_e": 0.58, "adatom's_Hirshfeld_moment_muB": 0.0, "change_in_the_work_function_eV": -0.8, "adatom's_rough_share_of_the_motion_along_the_path": 0.92, "atoms_around_the_adatom_A": "Mo 0.00 0.00 0.00; Ru 0.55 -1.30 -1.70; Ir -0.94 1.30 -1.70; Ru 1.80 1.16 -1.66; Ru -2.25 -1.18 -1.73; Ru 3.18 -1.19 -1.77; Ru 0.47 3.52 -1.77; Ru -0.88 -0.40 -3.87; Ru -0.89 -3.53 -1.79; Ru -3.61 1.17 -1.79"}, "other site 1": {"energy_over_the_lowest_site_eV": 0.052, "place": "an hcp hollow (above an atom of the second layer)", "nearest_neighbours_A": "3 Ru at 2.33", "height_over_the_clean_slab's_outermost_atom_A": 1.69, "most_displaced_atom_of_the_slab": "Ru, by 0.13 Å", "adatom's_Bader_charge_e": 0.56, "adatom's_Hirshfeld_moment_muB": 0.0, "change_in_the_work_function_eV": -0.73, "atoms_around_the_adatom_A": "Mo 0.00 0.00 0.00; Ru 0.00 1.67 -1.63; Ru 1.45 -0.83 -1.63; Ru -1.45 -0.83 -1.63; Ir 2.71 1.57 -1.68; Ir 0.00 -3.13 -1.68; Ir -2.71 1.57 -1.68; Ru 0.00 0.00 -3.81"}}, "clean_surface": {"work_function_eV": {"r²SCAN+rVV10": 5.27, "PBEsol": 5.29, "RPBE": 4.96}, "top_layer's_d_band_centre_from_the_Fermi_level_eV": {"r²SCAN+rVV10": {"Ir": -2.27, "Ru": -1.58}}}, "free_atom": {"moment_muB": {"r²SCAN+rVV10": 6.0, "PBEsol": 6.0, "RPBE": 6.0}}, "notes_on_the_results": {"doubts": ["For the clean slab, the program warned in r²SCAN+rVV10 that it couldn't rule out a lower magnetic state."]}, "run_times": ["r²SCAN+rVV10 relaxation of a bulk metal in the DFT code (2 atoms): 12 s on 8 vCPUs (AMD EPYC).", "r²SCAN+rVV10 relaxation of a clean slab (64 atoms): 1,536 s on 16 vCPUs (AMD EPYC).", "search for sites and paths on the learned potential PET-MAD-S v1.6.0 (65 atoms): 272 s on 8 vCPUs (Intel Xeon).", "r²SCAN+rVV10 single points that steer the search in the DFT code, 4 runs (65 atoms): 239 to 655 s each on 16 vCPUs (AMD EPYC 9755, Intel Xeon).", "search for sites and paths on the learned potential PET-OMAD-S v1.0.0, corrected to the DFT points so far, 3 runs (65 atoms): 88 to 194 s each on 8 vCPUs (AMD EPYC, Intel Xeon).", "r²SCAN+rVV10 points that settle a minimum, and its search for lower states, in the DFT code, 2 runs (65 atoms): 1,505 to 1,918 s each on 16 vCPUs (AMD EPYC 9755, Intel Xeon).", "r²SCAN+rVV10 points that settle a saddle, and its search for lower states, in the DFT code, 2 runs (65 atoms): 1,319 to 1,420 s each on 16 vCPUs (Intel Xeon).", "r²SCAN+rVV10 single point of a clean slab, with the search for lower states, in the DFT code (64 atoms): 1,690 s on 16 vCPUs (Intel Xeon).", "r²SCAN+rVV10 states of a free atom in the DFT code (1 atoms): 34 s on 8 vCPUs (AMD EPYC).", "r²SCAN+rVV10 single points for the adatom's vibrations in the DFT code, 2 runs (65 atoms): 254 to 284 s each on 16 vCPUs (AMD EPYC).", "PBEsol relaxation of a bulk metal in the DFT code (2 atoms): 8 s on 8 vCPUs (AMD EPYC).", "PBEsol relaxation of a clean slab, 2 runs (64 atoms): 22 to 223 s each on 16 vCPUs (AMD EPYC).", "PBEsol single point of a clean slab, with the search for lower states, in the DFT code (64 atoms): 533 s on 16 vCPUs (Intel Xeon).", "PBEsol states of a free atom in the DFT code (1 atoms): 10 s on 8 vCPUs (AMD EPYC).", "PBEsol points that settle a minimum, and its search for lower states, in the DFT code, 2 runs (65 atoms): 250 to 300 s each on 16 vCPUs (Intel Xeon).", "PBEsol points that settle a saddle, and its search for lower states, in the DFT code, 2 runs (65 atoms): 345 to 451 s each on 16 vCPUs (Intel Xeon, Intel Xeon 6975P-C).", "RPBE relaxation of a bulk metal in the DFT code (2 atoms): 8 s on 8 vCPUs (AMD EPYC).", "RPBE relaxation of a clean slab, 2 runs (64 atoms): 55 to 300 s each on 16 vCPUs (AMD EPYC, Intel Xeon).", "RPBE single point of a clean slab, with the search for lower states, in the DFT code (64 atoms): 159 s on 16 vCPUs (AMD EPYC).", "RPBE states of a free atom in the DFT code (1 atoms): 9 s on 8 vCPUs (AMD EPYC).", "RPBE points that settle a minimum, and its search for lower states, in the DFT code, 2 runs (65 atoms): 220 to 377 s each on 16 vCPUs (AMD EPYC, Intel Xeon).", "RPBE points that settle a saddle, and its search for lower states, in the DFT code, 2 runs (65 atoms): 237 to 348 s each on 16 vCPUs (AMD EPYC, Intel Xeon 6975P-C)."]}